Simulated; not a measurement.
{"material": "amorphous Zn₅₁Ga₃₀Si₁₉ oxide", "family": "amorphous oxide semiconductors", "design": {"base": "Zn", "second": "Si", "second_percent": 19, "third": "Ga", "third_percent": 30, "fourth": null, "fourth_percent": 0}, "nominal_atomic_percent": {"Ga": 12.82, "O": 57.26, "Si": 8.12, "Zn": 21.79}, "method": "One cell of this glass, which learned potentials quenched from the melt and DFT then relaxed. One cell's values scatter about the glass's. Springs kept the hot anions from pairing. So fast a quench leaves more disorder than a real glass has, and the composition may really crystallise or unmix. VASP then calculated the cells in r²SCAN+rVV10 at one k-point, without spin. A cell counts as relaxed if no force is over 0.15 eV/Å. A learned potential proposes how the ions follow a strain or a field, and directions in which it slides are pinned. That can leave one cell's modulus a fifth too high. The moduli are Voigt's averages, an upper bound. Neighbours are counted within 1.32 times the cation's usual distance to its three nearest anions, and their means are over the cations. The mean bond length averages each kind of bond's median. The formation energy is from the elements' crystals and molecules, whose runs had their own cutoff and k-meshes, with no correction. The electrons' responses are plain r²SCAN's. ε∞ is from our DFT code, by perturbation theory on a 3×3×3 mesh, with the cells as VASP had relaxed them. The ions' part of κ is VASP's, with Born charges from a finite field at one k-point. The spectrum is VASP's, of independent electrons on a 3×3×3 mesh, with the empty bands raised by HSE06's shift. Tauc's line is fitted where α is 30,000 to 200,000 per cm, and no gap is given where it ends well below the cells' lowest transitions. The index is at 633 nm, from our DFT code's ε∞, with that spectrum's dispersion.", "check_against_measurements": {"summary": "Against measurements on dense films and bulk glasses of oxides and oxynitrides, this method's mean error, and its root-mean-square error in a change, were: density 1% low and 5% (45 cases); Young's modulus 18% low and 21% (29 cases); index 1% high and 3% (34 cases); dielectric constant κ 3% low and 37% (76 cases); Tauc gap 13% low and 23% (31 cases, and 1 with no value). Over amorphous materials of all sorts, they were 1% high and 2% for 50 bond lengths, and 1% high and 13% for 53 coordination numbers. No formation energy or thermal conductivity was compared. Those cases had ε∞ from VASP's finite field at one k-point, so the index and κ with our DFT code's ε∞ haven't been compared with measurements.", "properties": {"density": {"bar": "met", "least_change_taken_as_resolved": "12%"}, "Young's modulus": {"bar": "missed, with an error in a change of 21% (23% among films), against a bar of 11% and 64% for predicting no change", "least_change_taken_as_resolved": "26%"}, "refractive index": {"bar": "missed, with an error in a change of 4.1% among films, against a bar of 3.5% and 19% for predicting no change", "least_change_taken_as_resolved": "7%"}, "dielectric constant κ": {"bar": "missed, with an error in a change of 37% (45% among films), against a bar of 15% and 90% for predicting no change", "least_change_taken_as_resolved": "57%"}, "mean bond length": {"bar": "missed, with an error in a change of 2.7% among films, against a bar of 2% and 22% for predicting no change", "least_change_taken_as_resolved": "4%"}, "mean coordination number": {"bar": "missed, with an error in a change of 13% (15% among films), against a bar of 10% and 69% for predicting no change", "least_change_taken_as_resolved": "17%"}}}, "atoms_in_the_cell": {"Ga": 12, "O": 55, "Si": 8, "Zn": 21}, "density_g_per_cm3": 4.738, "youngs_modulus_gpa": 91.949, "mean_coordination": 4.195, "mean_bond_length_angstrom": 1.883, "formation_energy_ev_per_atom": -2.045, "static_dielectric_constant": 11.188, "refractive_index": 1.862, "bulk_modulus_gpa": 95.065, "shear_modulus_gpa": 34.34, "electronic_dielectric_constant": 3.375, "hse06_gap_between_levels_at_gamma_ev": 3.484, "failures": [], "structure_from_the_learned_potential": {"cubic_cell_side_angstrom": 10.612, "positions_angstrom": {"Ga": [[4.648, 5.76, 0.996], [10.161, 7.333, 9.963], [10.168, 8.216, 2.463], [6.929, 3.253, 8.007], [1.575, 10.534, 2.418], [9.376, 1.174, 7.422], [5.558, 5.833, 6.057], [2.227, 4.409, 6.445], [9.977, 4.68, 8.045], [6.917, 1.673, 3.262], [4.056, 10.484, 8.866], [3.313, 8.508, 6.185]], "O": [[1.509, 8.593, 6.125], [6.155, 1.582, 1.566], [0.529, 6.143, 8.961], [0.403, 0.505, 6.875], [2.025, 0.679, 4.081], [8.821, 3.241, 7.225], [1.718, 5.456, 5.086], [5.146, 9.572, 1.998], [6.086, 2.42, 6.656], [5.78, 0.25, 9.439], [2.754, 1.177, 8.961], [0.104, 8.358, 0.746], [9.176, 2.464, 1.157], [9.915, 1.446, 9.307], [0.571, 0.621, 1.026], [0.737, 7.277, 3.542], [6.488, 9.699, 5.291], [1.005, 3.786, 7.65], [6.097, 6.904, 1.071], [8.378, 7.827, 2.313], [2.548, 9.06, 1.969], [7.87, 3.171, 3.726], [3.267, 0.76, 1.38], [8.901, 6.147, 7.457], [6.813, 8.534, 8.537], [3.708, 8.649, 4.414], [4.594, 7.231, 6.685], [4.186, 9.844, 7.156], [0.28, 4.856, 2.825], [8.432, 6.678, 10.455], [7.631, 2.814, 9.673], [5.251, 4.626, 4.748], [9.645, 5.732, 4.997], [9.227, 8.282, 5.784], [10.539, 9.881, 3.316], [7.954, 0.148, 2.987], [3.175, 6.078, 2.02], [2.682, 2.638, 5.775], [5.239, 1.428, 4.067], [4.159, 5.693, 9.811], [5.198, 3.308, 9.134], [0.304, 2.68, 4.489], [7.844, 5.264, 2.074], [8.669, 0.966, 5.606], [3.81, 4.7, 7.29], [9.885, 4.078, 9.812], [3.699, 9.323, 10.241], [9.926, 8.819, 8.887], [7.859, 0.222, 7.914], [2.72, 3.02, 3.197], [5.212, 4.075, 1.648], [7.146, 6.646, 5.545], [2.123, 3.571, 0.375], [6.219, 5.24, 7.931], [8.034, 10.038, 10.514]], "Si": [[8.701, 6.738, 5.908], [7.141, 10.039, 9.14], [3.776, 9.778, 1.145], [0.439, 5.793, 4.148], [9.192, 2.661, 10.152], [1.842, 2.298, 4.345], [4.705, 4.764, 8.645], [7.676, 6.708, 1.345]], "Zn": [[2.096, 4.485, 2.07], [5.903, 8.691, 6.827], [1.705, 1.758, 7.53], [9.125, 2.835, 5.204], [6.784, 10.273, 1.317], [6.744, 0.726, 6.252], [4.305, 2.217, 2.318], [6.015, 2.902, 0.224], [0.801, 10.156, 5.177], [1.426, 4.762, 9.827], [6.406, 4.588, 3.214], [8.401, 9.763, 4.708], [4.72, 2.85, 5.379], [0.079, 8.677, 7.264], [2.81, 7.525, 3.176], [2.04, 1.709, 0.045], [9.553, 0.808, 2.147], [5.043, 9.928, 3.976], [7.413, 6.729, 8.773], [9.246, 3.981, 2.38], [10.124, 10.162, 10.274]]}}, "structure_relaxed_by_dft": {"cubic_cell_side_angstrom": 10.512, "positions_angstrom": {"Ga": [[4.543, 5.611, 0.965], [10.105, 7.358, 9.888], [9.948, 8.255, 2.474], [7.127, 3.368, 7.738], [1.642, 10.365, 2.314], [9.304, 1.129, 7.345], [5.369, 5.746, 6.086], [2.225, 4.355, 6.33], [10.037, 4.751, 8.089], [6.874, 1.688, 3.159], [3.976, 10.307, 8.742], [3.313, 8.4, 6.163]], "O": [[1.51, 8.409, 6.089], [6.118, 1.448, 1.508], [0.644, 6.186, 8.924], [0.42, 0.434, 6.764], [2.221, 0.537, 4.008], [8.9, 3.345, 7.058], [1.655, 5.416, 5.009], [5.197, 9.381, 2.01], [6.007, 2.477, 6.648], [5.703, 0.303, 9.306], [2.59, 0.983, 8.885], [0.101, 8.374, 0.805], [9.013, 2.457, 1.13], [9.852, 1.513, 9.181], [0.597, 0.725, 1.079], [0.602, 7.226, 3.494], [6.438, 9.622, 5.226], [1.092, 3.78, 7.631], [5.975, 6.802, 0.833], [8.088, 8.053, 2.192], [2.616, 8.893, 1.899], [7.784, 3.217, 3.655], [3.34, 0.689, 1.275], [8.833, 6.154, 7.52], [6.696, 8.44, 8.513], [3.747, 8.408, 4.389], [4.525, 7.16, 6.825], [4.184, 9.828, 6.993], [0.173, 4.746, 2.876], [8.395, 6.679, 10.409], [7.513, 2.733, 9.432], [5.13, 4.622, 4.703], [9.473, 5.692, 5.031], [9.123, 8.251, 5.781], [0.006, 9.822, 3.337], [8.053, 0.258, 3.03], [3.005, 6.002, 1.884], [2.546, 2.574, 5.661], [5.216, 1.414, 4.025], [3.922, 5.554, 9.659], [4.724, 3.064, 9.17], [0.234, 2.267, 4.1], [7.767, 5.482, 2.246], [8.544, 1.065, 5.597], [3.855, 4.608, 7.131], [9.634, 4.161, 9.771], [3.818, 9.083, 10.101], [9.843, 8.854, 8.852], [7.777, 0.18, 7.821], [2.698, 2.932, 3.089], [5.162, 4.03, 1.686], [6.998, 6.636, 5.725], [1.953, 3.587, 0.329], [6.153, 5.057, 8.055], [7.958, 10.004, 10.429]], "Si": [[8.59, 6.722, 5.981], [7.074, 9.937, 9.074], [3.87, 9.605, 1.096], [0.332, 5.762, 4.13], [9.054, 2.689, 10.034], [1.857, 2.129, 4.194], [4.599, 4.52, 8.603], [7.52, 6.769, 1.305]], "Zn": [[1.94, 4.393, 2.051], [5.959, 8.522, 6.705], [1.653, 1.763, 7.482], [9.076, 2.872, 5.084], [6.994, 9.899, 1.564], [6.585, 0.745, 6.223], [4.331, 2.251, 2.152], [5.863, 2.088, 10.295], [0.921, 9.971, 5.092], [1.905, 5.055, 9.736], [6.301, 4.587, 3.186], [8.359, 9.766, 4.739], [4.675, 2.812, 5.284], [0.115, 8.726, 7.239], [2.754, 7.385, 3.143], [2.034, 1.751, 0.025], [9.742, 1.172, 2.514], [4.941, 9.851, 3.95], [7.256, 6.635, 8.816], [9.029, 4.054, 2.193], [10.013, 10.191, 10.274]]}}, "run_times": ["r²SCAN response to a field in our DFT code, 4 runs (96 to 103 atoms): 23 to 28 s each on one H100."]}